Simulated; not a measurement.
{"formula": "Ba2Cu3O4Cl2", "space_group": "I4/mmm", "property": "sound speeds, the Debye temperature, and rough estimates of the thermal conductivity", "method": {"name": "Christoffel's equation for sound, starting from the crystal as relaxed in SCAN", "program": "VASP 6.6.1", "in_general": "The elastic constants, from strained cells in the ground state's own method, give the speeds and the Debye temperature. Cahill's model gives the conductivity of a glass, and Slack's formula a rough one for the crystal, with no scattering calculated and the anharmonicity guessed from Poisson's ratio. In our test on 51 measured crystals, with r²SCAN's elastic constants, Slack's was typically off by a factor of 2.6, either way. The ground state's own program gives the stresses. Our own scripts fit the elastic constants to them, and apply the published formulas.", "caveats": ["The ground state's runs didn't search the filling of the open d or f shell, so a state of lower energy, perhaps with a gap, may have been missed."]}, "caution": "Some of these results are doubtful; see the notes after them.", "structure": {"cell": {"a": 5.482, "c": 14.112}, "sites": [["Ba", "4e", 0, 0, 0.362], ["Cu", "2a", 0, 0, 0], ["Cu", "4c", 0, 0.5, 0], ["O", "8h", 0.2478, 0.2478, 0], ["Cl", "4d", 0, 0.5, 0.25]], "relaxed_in": "SCAN", "starting_structure": "a measured one from the Crystallography Open Database"}, "values": {"longitudinal_sound_speed_of_a_polycrystal_in_km/s": null, "shear_sound_speed_of_a_polycrystal_in_km/s": null, "Debye_mean_of_the_sound_speeds_in_km/s": null, "highest_sound_speed_in_any_direction_in_km/s": null, "lowest_sound_speed_in_any_direction_in_km/s": null, "acoustic_impedance_of_a_polycrystal_in_MRayl": null, "Debye_temperature_from_the_elastic_constants_in_K": null, "least_lattice_thermal_conductivity_at_300_K_by_Cahill's_model_in_W/(m_K)": null, "lattice_thermal_conductivity_at_300_K_by_Slack's_formula_in_W/(m_K)": null}, "notes_on_the_results": {"notes": ["Sound, from the elastic constants by VASP's SCAN: not settled. A strained cell lies 0.3 meV per atom lower than it would if its stress were linear in the strain, so the stresses give no reliable elastic constants. That can happen where a strain lets an open shell's orbitals or spins settle into another state, or where the crystal is near an instability."]}, "run_times": {"this_calculation": ["The learned potential PET-OMat, finite-difference Hessian to precondition DFT's relaxation, 7 runs (11 atoms): 9 to 10 s each on 4 vCPUs (Intel Xeon), summing to 69 s.", "VASP, SCAN relaxation in a fixed cell for the elastic constants, 7 runs (11 atoms, 11×11×11 k-mesh, spin-polarised): from 28 min (2 steps) to 1.8 h (4 steps) on 32 vCPUs, summing to 9.5 h.", "Together these used 303 vCPU-hours."]}}